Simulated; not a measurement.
{"fragment": "CH3NCCH2", "formula": "C3H5N", "face": "RuAl(100)", "about": "Part of a network of reactions for the thermal atomic layer deposition of RuAl on itself. The slab was cut from the crystal at rev-vdW-DF2's lattice (a = 2.993 Å), and is 8.8 Å thick, with its lowest 57% of atoms held and Al outermost. In rev-vdW-DF2 it had the lowest surface energy of 8 endings of 5 low-index faces that aren't polar, each in its smallest cell, at chemical potentials midway between those of the film's equilibria with its two neighbouring solids. In rev-vdW-DF2's tests of this slab with Cl, CO and an adatom, a finer k-mesh than the energies' moved an energy of adsorption by up to 0.02 eV (0.9%), a wider cell (where the site was the same) by 0.02 eV (0.9%), and more held layers by 0.02 eV (1.2%), where the percentages are of those energies' mean size.", "method": "Plane-wave PAW DFT. rev-vdW-DF2 made the structures and vibrations, from starts that learned potentials proposed, and r²SCAN+rVV10, optB88-vdW and RPBE are single points on those structures. optB88-vdW is close kin to rev-vdW-DF2, so their agreement shows little, and RPBE has no dispersion, so it binds large fragments too weakly. A star marks what is adsorbed. Each fragment is alone in its cell on a clean face, where a film that grows is crowded and rough. Energies are electronic, with no zero-point energy unless they say so. The slab is Al48Ru36, with its lowest 48 atoms held, in a cell of 1.07 nm² by 25 Å, with a dipole correction. Its k-mesh is 2×2 shifted for structures and 3×3 for energies, which are extrapolated from a Gaussian smearing of 0.2 eV. Each energy had a search for lower electronic states. rev-vdW-DF2's also tested for a magnet, and the other methods have spin only where it found one. Free molecules and solids were relaxed in rev-vdW-DF2 too, in cells and meshes of their own, and each method has one cutoff for them and the slab. Atoms count as bonded within 1.22 times the sum of their covalent radii plus 0.1 Å, and hollows of different stacking aren't told apart. Wavenumbers are with the slab held still, so by the reduced mass the stretch of a bond to one of its atoms is too low, by up to about half where that atom is much the lighter.", "search": "The learned potential PET-MAD relaxed 112 starts, which were made by docking it at random sites. It then tried 64 changes to the lowest. Another learned potential relaxed 144 more starts. DFT relaxed 5 of the proposed structures.", "known_errors": ["Against 9 binding energies of H, O and small molecules on Ru, Rh and Ir, derived from measurements, the mean absolute error was 0.33 eV (29% of the mean size) in rev-vdW-DF2, 0.49 (43%) in r²SCAN+rVV10, 0.33 (29%) in optB88-vdW and 0.29 (25%) in RPBE. In rev-vdW-DF2, all of them were too strong. RPBE's error is mostly that of NH₃ and two alkanes, which it binds too weakly or not at all. In rev-vdW-DF2, 7 differences between them of over 0.2 eV (0.61 on average) were 25% off, and 100% had the right sign. So rev-vdW-DF2 missed our pass mark (0.2 eV and 25%, with differences under 50% off and 85% right in sign). Trends between faces are barely tested. No measured case had a halogen, a precursor or a large ligand, or was on Mo or a compound.", "A random 75 early fragments were searched again, about three times as hard and from another seed. In rev-vdW-DF2 that found a state over 0.1 eV lower (3% of a mean formation energy) in 6 of them, by at most 0.8 eV. The larger ones among them had had about 50 to 65 starts on PET-MAD, where later ones have 112."], "adsorption_energy_eV": {"reaction": "CH3NCCH2(g) → CH3NCCH2*", "rev-vdW-DF2": -2.49, "r²SCAN+rVV10": -2.48, "optB88-vdW": -2.58, "RPBE": -1.61, "range": "0.97 eV, 42% of their mean size (0.10 eV without RPBE)", "signs": "agree"}, "formation_energy_eV": {"reaction": "3 CH4(g) + NH3(g) → CH3NCCH2* + 5 H2(g)", "rev-vdW-DF2": 2.62, "r²SCAN+rVV10": 3.21, "optB88-vdW": 2.45, "RPBE": 3.76, "range": "1.31 eV, 44% of their mean size (0.76 eV without RPBE)", "signs": "agree"}, "desorption": {"about": "Whole, by detailed balance with an ideal gas, assuming that every collision sticks with no barrier, on 15 sites a nm². It may react sooner. The adsorbate's atoms vibrate harmonically on a rigid slab, with imaginary modes and those under 50 cm⁻¹ raised to that, which understates the entropy of what is loosely bound.", "°C": [200, 300, 400], "rev-vdW-DF2_zero_point_change_on_adsorbing_eV": 0.06, "free_energy_of_adsorption_at_10_Pa_eV": {"rev-vdW-DF2": [-1.04, -0.74, -0.45], "r²SCAN+rVV10": [-1.02, -0.73, -0.43], "optB88-vdW": [-1.12, -0.82, -0.53], "RPBE": [-0.16, 0.14, 0.43]}, "log10_rate_constant_per_s": {"rev-vdW-DF2": [-7.0, -2.5, 0.6], "r²SCAN+rVV10": [-6.9, -2.4, 0.7], "optB88-vdW": [-7.9, -3.3, 0.0], "RPBE": [2.4, 5.2, 7.2], "range": [10.3, 8.5, 7.2], "range_without_RPBE": [1.0, 0.9, 0.7]}}, "in_rev-vdW-DF2": {"bonded": "C to 1 Al (×2); N to 1 Al", "bonds_to_the_slab_Å": {"C1–Al(s)": [2.22], "C4–Al(s)": [2.05], "N5–Al(s)": [1.97]}, "own_bonds_Å": {"C1–H2": 1.1, "C1–H3": 1.1, "C1–C4": 1.43, "C4–N5": 1.35, "N5–C6": 1.46, "C6–H7": 1.11, "C6–H8": 1.1, "C6–H9": 1.1}, "bader_charge_e": -1.64, "bader_charges_e": {"C1": -0.49, "H2": 0.0, "H3": -0.01, "C4": -0.08, "N5": -1.36, "C6": 0.32, "H7": -0.04, "H8": 0.0, "H9": 0.02}, "work_function_eV": {"clean": 3.36, "with_it": 3.46}, "largest_move_of_a_slab_atom_Å": 0.23, "wavenumbers_cm-1": "102 149 183 216 251 271 323 367 511 658 702 832 924 1021 1067 1125 1167 1323 1394 1419 1428 1431 2790 2951 2968 3006 3035", "poses_and_their_eV_above_it_on_the_structures_mesh": [["C to 1 Al (×2); N to 1 Al", 0.0], ["C to 1 Al; C to 4 Al and 1 Ru; N to 2 Al", 0.45], ["C to 1 Al; C to 3 Al and 1 Ru; N to 1 Al", 0.47]], "structure_Å": "C1 0.00 0.00 2.26; H2 -0.95 0.52 2.45; H3 0.77 0.25 3.01; C4 -0.12 -1.33 1.75; N5 0.79 -2.31 1.92; C6 1.86 -2.13 2.90; H7 2.60 -1.37 2.57; H8 2.40 -3.08 3.03; H9 1.46 -1.80 3.87; Al(s) 0.31 0.80 0.22; Al(s) -1.33 -1.60 0.12; Al(s) 1.09 -3.21 0.19"}, "run_times": ["a search for a fragment's poses with the learned potential PET-MAD (93 atoms): 428 s on 16 vCPUs (AMD EPYC).", "relaxations with a learned potential, and not DFT (93 atoms): 18 s on one shared H100.", "rev-vdW-DF2 relaxation of a slab, 6 runs (84 to 93 atoms): 28 to 365 s each on 16 vCPUs (AMD EPYC, Intel Xeon).", "rev-vdW-DF2 single point on a slab, with a search for lower electronic states, 3 runs (84 to 93 atoms): 19 to 233 s each on 16 vCPUs (AMD EPYC).", "r²SCAN+rVV10 single point on a slab, with a search for lower electronic states, 2 runs (84 to 93 atoms): 89 to 230 s each on 16 vCPUs (AMD EPYC, Intel Xeon).", "optB88-vdW single point on a slab, with a search for lower electronic states, 2 runs (84 to 93 atoms): 42 to 48 s each on 16 vCPUs (AMD EPYC).", "RPBE single point on a slab, with a search for lower electronic states, 2 runs (84 to 93 atoms): 21 to 29 s each on 16 vCPUs (AMD EPYC).", "rev-vdW-DF2 force constants of an adsorbate by finite differences in the DFT code, 2 runs (93 atoms): 331 to 416 s each on 16 vCPUs (AMD EPYC)."]}